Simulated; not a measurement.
{"formula": "MgHf2O5", "space_group": "Cmcm", "property": "point defect", "of": {"defect": "O vacancy", "site": ["O", "8f", 0, 0.0491, 0.1136]}, "method": {"name": "DD-RSH-CAM supercell at one k-point, with the atoms held where r²SCAN left them after a search in PBEsol, and corrected for its size", "program": "VASP 6.6.1, with our DFT code for the band gap and the permittivities, and pydefect 0.10.1 for the correction", "known_error": "Seven anion vacancies' levels were 0.2 eV from measured ones on average."}, "notes": ["Each charge's spin was chosen at a k-point that splits degenerate levels, and in PBEsol unless another came close there, so a higher one may be the true one.", "The remaining notes are on the crystal's structure and ground state.", "The gap in r²SCAN is typically 20 to 30% too narrow, by our tests."], "caution": "Some of these results are doubtful; see the notes after them.", "structure": {"cell": {"a": 3.953, "b": 10.297, "c": 10.407}, "sites": [["Mg", "4c", 0, 0.1854, 0.25], ["Hf", "8f", 0, 0.1369, 0.5684], ["O", "4c", 0, 0.7717, 0.25], ["O", "8f", 0, 0.0491, 0.1136], ["O", "8f", 0, 0.3063, 0.0672]], "relaxed_in": "r²SCAN", "starting_structure": "a guess, made by putting other elements into another crystal's structure, and relaxing or resizing it with learned potentials"}, "values": {"host_band_gap_eV": 8.06, "stable_charges": [2, 1, 0, -1, -2], "further_charges_may_be_stable": true, "transition_levels": [{"charges": "+2/+1", "above_valence_band_eV": 4.93, "below_conduction_band_eV": 3.13}, {"charges": "+1/0", "above_valence_band_eV": 5.56, "below_conduction_band_eV": 2.5}, {"charges": "0/-1", "above_valence_band_eV": 7.15, "below_conduction_band_eV": 0.91}, {"charges": "-1/-2", "above_valence_band_eV": 7.41, "below_conduction_band_eV": 0.65}]}, "ground_state": {"method": "r²SCAN", "program": "our DFT code", "energy_above_hull_meV_per_atom": 42, "magnetic_order": "none"}, "notes_on_the_results": {"notes": ["Charges from +2 to −4 were calculated, in a supercell of 80 atoms whose images lie 10.3 Å apart. There, at one mean-value k-point, away from Γ, VASP relaxed 19 defect structures with PBEsol, and then, with r²SCAN, the best at each charge that the defect held. A relaxation stops, often at its first step in the second functional, once it is predicted to gain under 4 meV more in the first or 8 meV in the second, and that gain is counted. One that runs out of steps may have up to 50 meV left. The size correction (after Kumagai and Oba) uses a static permittivity of 11.0 to 13.0 by axis. Of three sites it is on the one that is lowest at a charge of +2, by 0.24 and 0.89 eV in PBEsol. Its other charges were started only there, and on another site its levels may differ.", "VASP then ran DD-RSH-CAM on seven of the defect's structures and on the perfect cell, with the atoms held. Those are the states that were stable in r²SCAN or might become so, and the hybrid hasn't tested any other charge. The valence-band top is the perfect cell's highest level, moved by r²SCAN's step from its k-point to the true top, and the gap of 8.1 eV is DD-RSH-CAM's by our DFT code. These values leave out spin–orbit coupling, which hardly changes the ground state's gap. DD-RSH-CAM's share of exact exchange falls from 100% at short range to 28% at long range, which is the inverse of the crystal's electronic permittivity, and is half way between at 0.3 Å. Where a band edge is made of d levels whose shell isn't full, DD-RSH-CAM's gap can be far too wide: by 1 to 3 eV in the monoxides from MnO to NiO (Liu et al., 2020, J. Phys.: Condens. Matter 32, 015502). In our tests it is 0.7 eV too wide in TiO₂, whose shell is empty, and in LiCoO₂, whose cobalt has no moment, it is 6.5 eV where HSE06 gives 4.2.", "The study in r²SCAN has these doubts. A charge more negative than −2 would be unusual for this defect, and isn't counted. Whether a charge more negative than −2 is stable isn't known, since that turns on an energy that this method can't give. The hybrid ran only on its structures, so a level beside a charge of −3 isn't settled here either.", "As the Fermi level rises through the gap, the defect's charge seems to go from +2 to +1, then 0, then −1, then −2, then −3, then −4. (+2/+1) lies 4.93 eV above the valence-band top and 3.13 eV below the conduction-band bottom. (+1/0) lies 5.56 eV above the valence-band top and 2.50 eV below the conduction-band bottom. (0/−1) lies 7.15 eV above the valence-band top and 0.91 eV below the conduction-band bottom. (−1/−2) lies 7.41 eV above the valence-band top and 0.65 eV below the conduction-band bottom. (−2/−3) isn't settled, and came out 7.50 eV above the valence-band top and 0.56 eV below the conduction-band bottom. (−3/−4) isn't settled, and came out 7.87 eV above the valence-band top and 0.19 eV below the conduction-band bottom.", "Counting from the valence-band top, the study from r²SCAN's energies, in HSE06's gap of 6.5 eV, has (+2/+1) at 3.57 eV; (+1/0) at 4.33 eV; (0/−1) at 5.83 eV; (−1/−2) at 6.06 eV; (−2/−3) at 6.27 eV. That puts (+2/+1) 2.89 eV, (+1/0) 2.12 eV, (0/−1) 0.62 eV, (−1/−2) 0.40 eV and (−2/−3) 0.18 eV below HSE06's conduction-band bottom. Not all of that study's levels are settled.", "At a charge of +2, its 2 nearest Hf (at first 1.97 to 2.10 Å away) move about 0.3 Å outwards, and its nearest Mg (at first 2.00 Å away) moves about 0.3 Å outwards. At a charge of +1, with one unpaired electron and 49% of the atoms' spin on one Hf, its 2 nearest Hf (at first 1.97 to 2.10 Å away) move about 0.15 Å outwards, and its nearest Mg (at first 2.00 Å away) moves about 0.15 Å outwards. At a charge of 0, its 2 nearest Hf (at first 1.97 to 2.10 Å away) move by under 0.05 Å on average, and its nearest Mg (at first 2.00 Å away) moves about 0.15 Å inwards. At a charge of −1, with one unpaired electron and 79% of the atoms' spin on two Hf, its 2 nearest Hf (at first 1.97 to 2.10 Å away) move about 0.05 Å inwards, and its nearest Mg (at first 2.00 Å away) moves about 0.35 Å inwards. At a charge of −2, with two unpaired electrons and 50% of the atoms' spin on one Hf, its 2 nearest Hf (at first 1.97 to 2.10 Å away) move about 0.1 Å inwards, and its nearest Mg (at first 2.00 Å away) moves about 0.45 Å inwards.", "That near the conduction-band bottom, and at so high a charge, (−3/−4) may not lie in the gap at all, given the error of the correction for the cell's size. At a charge of −3 or −4 the defect has more electrons than its kind usually holds. The extra electrons may be trapped on the host's atoms beside it, and no run shows whether they would be lower if trapped far away.", "In the study in r²SCAN, the last electron at a charge of −2 is bound hardly more deeply, if at all, than one that traps itself in the perfect crystal, which gains 0.32 eV with its self-interaction avoided. So it may belong or pass to the host, and that charge may not be stable."]}, "run_times": {"this_property": ["Our DFT code, r²SCAN DFPT permittivity and Born charges with their ground state (16 atoms, 48 k-points, further k-points of its own for the field's response): 12 s on 16 vCPUs (AMD EPYC).", "Our DFT code, RPA@r²SCAN dielectric matrix at one q-point with its ground state (16 atoms, 3 k-points, 884 empty bands, 150 eV screening cutoff): 17 s on 16 vCPUs (AMD EPYC).", "Our DFT code, DD-RSH-CAM single point (16 atoms, 24 k-points): 47 s on 16 vCPUs (AMD EPYC).", "Our DFT code, DD-RSH-CAM's screened stand-in single point with band energies (16 atoms, 24 k-points, bands at 2 k-points): 59 s on 16 vCPUs (AMD EPYC).", "Our DFT code, r²SCAN single point (16 atoms, 48 k-points): 11 s on 4 vCPUs (AMD EPYC).", "Our DFT code, HSE06 single point with band energies (16 atoms, 24 k-points, bands at 2 k-points): 48 s on 16 vCPUs (AMD EPYC).", "Our DFT code, r²SCAN single point with band energies (16 atoms, 96 k-points, bands at 4 k-points): 11 s on 4 vCPUs (AMD EPYC).", "Our DFT code, r²SCAN DFPT Γ-point phonons, permittivity and Born charges with their ground state (16 atoms, 48 k-points, further k-points of its own for the field's response): 34 s on 16 vCPUs (AMD EPYC).", "pydefect, finite-size charge corrections, 29 runs: 1 to 4 s each on 4 vCPUs, summing to 71 s.", "Its runs, timed or not, include those on the perfect crystal, and the semilocal search for the defect's structures."]}}